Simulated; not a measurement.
{"subject": "ZnO with Zr on 6.25% of the Zn sites (2.6×10²¹ cm⁻³)", "series": ["Dopants on 6.25% of the Zn sites of ZnO (2.6×10²¹ cm⁻³)", "Zr on Zn in ZnO"], "host": {"name": "ZnO", "space_group": "P6_3mc", "conventional_vectors_ang": {"a": [3.235, 0.0, 0.0], "b": [-1.618, 2.802, 0.0], "c": [0.0, 0.0, 5.212]}, "about": "Its lattice was relaxed beforehand in our DFT code, with r²SCAN.", "conduction_edge_at": "Γ", "valence_edge_at": "Γ"}, "cell": {"about": "One neutral dopant in a periodic cell with the undoped lattice, so the dopants form an ordered array, all of them substitutional, with no pairs, clusters or compensating defects. It doesn't show whether so much can be dissolved, or how much of it would be active in a real sample. In particular, one neutral dopant can't form a negative DX centre by taking another's electron.", "formula": "Zn15O16Zr", "nearest_dopants_apart_ang": 6.5, "vectors_ang": [[6.471, 0.0, 0.0], [3.235, 5.604, 0.0], [0.0, 0.0, 10.423]]}, "structure": {"method": "r²SCAN in VASP 6.6.1 (our patched build), on a k-mesh of 4×4×4, shifted off Γ, with our own optimiser. PBEsol first relaxed 6 starts with no symmetry in a cell of 72 atoms: the dopant on its site, with its neighbours moved out or in, with a bond broken in either of two ways, and shaken. r²SCAN then relaxed the lowest few there, each with the symmetry that it nearly had, and the best once more with no symmetry and a bond stretched. That search was repeated in a cell of 32 atoms, where free electrons cost more, and its best form, if new, was tried too. The lowest, and up to five others that might be lower at this concentration, were then relaxed in this cell. A form with less symmetry is taken only if it's lower by about 0.03 eV. In r²SCAN, a dopant whose valence differs from the replaced atom's began with a moment, and unless one is given lost it, or was lower without it. A hybrid's own relaxation, which wasn't run, might trap a carrier that this leaves free.", "known_error": "The search can miss a lower form for a dopant with two or more spare electrons. ", "site": "Zn site, beside 4 O", "point_group": "3m", "keeps_the_site's_symmetry": true, "dopant's_move_ang": 0.16, "bonds_ang": ["O 1.983", "O 1.985", "O 1.985", "O 1.985"], "the_replaced_atom's_bonds_ang": ["O 1.971", "O 1.971", "O 1.971", "O 1.978"], "atoms_near_the_dopant_ang": ["Zr 0.000 0.000 0.000", "O 0.000 0.000 1.983", "O -1.661 -0.959 -0.513", "O 0.000 1.918 -0.513", "O 1.661 -0.959 -0.513", "O 0.000 0.000 -2.885", "Zn -1.674 -0.966 -2.592", "Zn 0.000 1.933 -2.592", "Zn 1.674 -0.966 -2.592"]}, "lattice_strain": {"method": "r²SCAN in VASP 6.6.1 (our patched build): the doped cell's stress, less the undoped cell's and corrected for the plane waves' cutoff and the forces left on its atoms, over the host's stiffness. This is the strain that would free the cell, to first order, averaged over the dopant's orientations. It includes the free carriers' own effect. The bands below are at the undoped lattice, and the gap's further change is the undoped host's under this strain, in r²SCAN.", "known_error": "Against measured lattices, for 17 dopants in Si, Ge, diamond, GaAs, GaSb and two oxides, the median error in the strain over the dopants' density was 0.25 Å³, or 9%, with every sign right, which passed our check. In those oxides, Nb's in SrTiO₃ was 1% too large, and Sn's in In₂O₃ 37% too small. It has no layered host.", "mean_linear_strain_percent": 1.265, "by_axis_percent": {"across c": 1.698, "along c": 0.399}, "linear_strain_over_the_dopants'_density_ang3": 4.78, "gap's_further_change_eV": -0.041}, "bands": {"method": "Each method is a self-consistent run in VASP 6.6.1 (our patched build) on the structure above, with a Gaussian smearing of 0.08 eV and no spin–orbit coupling. Our own script unfolds its orbitals by projecting them on the host's Bloch states. A doped cell's band edge is where most of the weight of the host's edge state has gone, so the dopant's own states may lie in the gap beyond it. Where the dopant splits degenerate states, an edge or valley is the mean of those that fold onto one k-point of the cell. Changes are from the same cell with no dopant, and an edge's own shift is against the mean potential at the cores of the host's atoms beyond the dopant's neighbours. A share on an atom is that of the weight within all the atoms' spheres. Carriers count as free where over half of their orbital (or 35%, if that gives a whole number of them) lies on the host's few states nearest the edge, or nearly all on its nearest dozen, and the edge itself holds some. Two filled orbitals that share one such state evenly count as one. The plane waves reach 430 eV, with the PAW files O_GW, Zn_GW and Zr_sv. The undoped host's Fermi surface for that many carriers comes from fine k-meshes of its primitive cell, in the same method, at 0 K, and gives the rigid bands' values. The unfolded band's shift and slope at one pair of k-points then give the values with the dopant, and those with the same carriers in a uniform background in its place. Those points lie away from the array's Bragg planes, on HSE06's surface for the nearest of 0.5, 1, 2 or 3 carriers in the cell. An ordered array also slows an orbital just by mixing in the host's states that it folds nearby, as a random alloy wouldn't. So the slope is divided by that which the same mixture of up to 14 of the nearest would have in the rigid bands. The Fermi level and the edges keep the array's repulsion between those states, except among nearly level ones, whose mean is taken. The optical mass is ne²/ε₀ωp², with ωp unscreened, so a measured plasma edge lies lower by about √ε∞. It has no enhancement by phonons. None of these functionals has the carriers' dynamical screening, which narrows a real doped crystal's gap, and only the hybrid has part of their exchange. The absorption edge is the lowest vertical transition that the carriers don't block, whether or not it's allowed, with no excitons or band tails. The band that holds no carriers is taken to shift as its edge does. The array folds host states near the conduction edge onto each other, and the dopant's self-consistent potential mixes them. The scattering potential is the root-mean-square matrix element between those that first become nearly level, about 1.05 eV from the edge and 0.60 Å⁻¹ apart, times the cell's volume. Where a second band is nearly level at the same wavevector, the mean includes the element with it too, which may be zero by symmetry. In the Born approximation the rate of scattering between them goes as its square. It isn't a mobility, and says nothing of scattering between other states. It's left out where the dopant mixes them strongly with further levels. Levels are from the doped cell's valence edge, and their ranges are over the k-points that were run. The dopant's own are the states with over a quarter of their weight on it, within the energies that were looked at.", "known_error": "The masses missed our check against measured plasma energies: for 10 pairs of host and dopant, HSE06's median error was 32%, and the meta-GGAs' 19 to 34%. In HSE06, Mo in In₂O₃ got no mass, and counts as a miss. P in Ge was within 1%, Sn in In₂O₃ about 10% too light, C in GaAs 45% too heavy, and Nb in SrTiO₃ 65% too light. Two labs' masses for Al in ZnO themselves differ by a factor of 1.8. The rise of the absorption edge, or of the Fermi level over the valence edge, missed our check: for 10 donors in oxides and GaN, HSE06's was always above the measured one, by a median of 0.24 eV, or 82%, and the meta-GGAs' by 0.23 to 0.29 eV. It had the right order in 39 of the 41 pairs of one lab's samples that differ by over 0.05 eV. The gap's narrowing by carriers missed our check: for Si in β-Ga₂O₃ and Zn in GaAs, HSE06 gave only about 12% of that inferred from measurements, and the meta-GGAs about 5%. In our tests on F in ZnO and Al in Si, a cutoff of 620 eV with finer grids moved the meta-GGAs' change of gap, Fermi level and mass by at most 1%. For Al in 54 atoms of Si, a finer k-mesh moved HSE06's by 3%, 1% and under 1%. The array's shape matters. For 147 dopants in two shapes of cell, scaled to one concentration, r²SCAN's change of gap differed by a median of 0.012 eV (28% of it), and for one in ten by over 0.04 eV, or more than its own size. Between two shapes of cell, for 120 donors and acceptors in r²SCAN, the dopant's effect on the Fermi level differed by a median of 0.006 eV (2% of its depth), and for one in ten by over 0.04 eV (9%). Its effect on the mass differed by under 4% of the mass for nine in ten.", "HSE06, a screened hybrid": {"k_mesh": "3×3×3, through Γ", "spin": "It was run without spin.", "outcome": "Each dopant gives 2 free electrons to the host's conduction band, or 5.3×10²¹ cm⁻³.", "undoped_gap_eV": 2.514, "gap_change_eV": -0.527, "conduction_edge": {"shift_eV": -0.52, "weight_kept_percent": 94, "on_the_dopant_percent": 2.4}, "valence_edge": {"shift_eV": 0.007, "weight_kept_percent": 68, "on_the_dopant_percent": 0.1, "split_between": [{"shift_eV": -0.635, "weight_percent": 9}, {"shift_eV": 0.007, "weight_percent": 68}]}, "free_electrons": {"with_the_dopant": {"fermi_level_above_the_conduction_edge_eV": 2.488, "fermi_level_above_the_valence_edge_eV": 4.476, "absorption_edge's_rise_eV": 2.32, "optical_mass_in_electron_masses": 0.66, "unscreened_plasma_energy_eV": 3.32}, "undoped_in_a_uniform_background": {"gap_change_eV": -0.489, "fermi_level_above_the_conduction_edge_eV": 2.627, "absorption_edge's_rise_eV": 2.496, "optical_mass_in_electron_masses": 0.631, "unscreened_plasma_energy_eV": 3.4}, "undoped_with_rigid_bands": {"fermi_level_above_the_conduction_edge_eV": 2.43, "absorption_edge's_rise_eV": 2.788, "optical_mass_in_electron_masses": 0.667, "optical_mass_by_axis": {"across c": 0.682, "along c": 0.638}, "unscreened_plasma_energy_eV": 3.31, "states_at_the_fermi_level_per_eV_cm3": 4.8e+21}}, "band_at_the_fermi_surface": {"slope_over_the_undoped_band's": 1.01, "with_only_the_seven_nearest_put_down_to_the_array": 1.0, "with_the_array's_own_slowing": 0.97, "weight_kept_percent": 88, "on_the_dopant_percent": 4.4, "mostly_in_its_shell": "d", "on_the_replaced_atom_when_undoped_percent": 2.6}, "scattering_potential_for_electrons_eV_ang3": 35.0}, "r²SCAN, a meta-GGA": {"k_mesh": "6×6×6, shifted off Γ", "spin": "It was run without spin.", "outcome": "Each dopant gives 2 free electrons to the host's conduction band, or 5.3×10²¹ cm⁻³.", "undoped_gap_eV": 1.232, "gap_change_eV": -0.156, "conduction_edge": {"shift_eV": -0.114, "weight_kept_percent": 94, "on_the_dopant_percent": 2.3}, "valence_edge": {"shift_eV": 0.043, "weight_kept_percent": 67, "on_the_dopant_percent": 0.1, "split_between": [{"shift_eV": -0.616, "weight_percent": 9}, {"shift_eV": 0.043, "weight_percent": 67}]}, "free_electrons": {"with_the_dopant": {"fermi_level_above_the_conduction_edge_eV": 2.28, "fermi_level_above_the_valence_edge_eV": 3.356, "absorption_edge's_rise_eV": 2.467, "optical_mass_in_electron_masses": 0.739, "unscreened_plasma_energy_eV": 3.14}, "undoped_in_a_uniform_background": {"gap_change_eV": -0.115, "fermi_level_above_the_conduction_edge_eV": 2.436, "absorption_edge's_rise_eV": 2.665, "optical_mass_in_electron_masses": 0.705, "unscreened_plasma_energy_eV": 3.22}, "undoped_with_rigid_bands": {"fermi_level_above_the_conduction_edge_eV": 2.4, "absorption_edge's_rise_eV": 2.744, "optical_mass_in_electron_masses": 0.705, "optical_mass_by_axis": {"across c": 0.721, "along c": 0.675}, "unscreened_plasma_energy_eV": 3.22, "states_at_the_fermi_level_per_eV_cm3": 5.1e+21}, "rigid_bands'_change_with_spin_orbit_coupling": {"fermi_level's_depth_eV": 0.001, "optical_mass_percent": 0}}, "band_at_the_fermi_surface": {"slope_over_the_undoped_band's": 0.95, "with_only_the_seven_nearest_put_down_to_the_array": 0.95, "with_the_array's_own_slowing": 0.92, "weight_kept_percent": 87, "on_the_dopant_percent": 5.0, "mostly_in_its_shell": "d", "on_the_replaced_atom_when_undoped_percent": 2.5}, "scattering_potential_for_electrons_eV_ang3": 16.0, "dopant's_own_levels": [{"shell": "d", "lies": "in the conduction band", "mean_eV": 4.48, "range_eV": [4.01, 5.47], "filled_percent": 0, "on_the_dopant_percent": 57}], "energies_looked_at_eV": [-1.2, 4.6]}, "TASK, a meta-GGA made for band gaps": {"k_mesh": "6×6×6, shifted off Γ", "spin": "It was run without spin.", "outcome": "Each dopant gives 2 free electrons to the host's conduction band, or 5.3×10²¹ cm⁻³.", "undoped_gap_eV": 2.068, "gap_change_eV": -0.325, "conduction_edge": {"shift_eV": -0.264, "weight_kept_percent": 94, "on_the_dopant_percent": 2.2}, "valence_edge": {"shift_eV": 0.061, "weight_kept_percent": 67, "on_the_dopant_percent": 0.1, "split_between": [{"shift_eV": -0.631, "weight_percent": 9}, {"shift_eV": 0.061, "weight_percent": 66}]}, "free_electrons": {"with_the_dopant": {"fermi_level_above_the_conduction_edge_eV": 2.276, "fermi_level_above_the_valence_edge_eV": 4.019, "absorption_edge's_rise_eV": 2.305, "optical_mass_in_electron_masses": 0.711, "unscreened_plasma_energy_eV": 3.2}, "undoped_in_a_uniform_background": {"gap_change_eV": -0.279, "fermi_level_above_the_conduction_edge_eV": 2.439, "absorption_edge's_rise_eV": 2.514, "optical_mass_in_electron_masses": 0.664, "unscreened_plasma_energy_eV": 3.31}, "undoped_with_rigid_bands": {"fermi_level_above_the_conduction_edge_eV": 2.375, "absorption_edge's_rise_eV": 2.729, "optical_mass_in_electron_masses": 0.667, "optical_mass_by_axis": {"across c": 0.683, "along c": 0.637}, "unscreened_plasma_energy_eV": 3.31, "states_at_the_fermi_level_per_eV_cm3": 4.8e+21}}, "band_at_the_fermi_surface": {"slope_over_the_undoped_band's": 0.94, "with_only_the_seven_nearest_put_down_to_the_array": 0.93, "with_the_array's_own_slowing": 0.9, "weight_kept_percent": 84, "on_the_dopant_percent": 6.8, "mostly_in_its_shell": "d", "on_the_replaced_atom_when_undoped_percent": 2.6}, "scattering_potential_for_electrons_eV_ang3": 26.0, "dopant's_own_levels": [{"shell": "d", "lies": "in the conduction band", "mean_eV": 4.46, "range_eV": [4.26, 4.49], "filled_percent": 0, "on_the_dopant_percent": 69}, {"shell": "d", "lies": "in the conduction band", "mean_eV": 5.14, "range_eV": [4.49, 7.2], "filled_percent": 0, "on_the_dopant_percent": 59}], "energies_looked_at_eV": [-1.1, 5.2]}, "LAK, a meta-GGA made for gaps and bonding": {"k_mesh": "6×6×6, shifted off Γ", "spin": "It was run without spin.", "outcome": "Each dopant gives 2 free electrons to the host's conduction band, or 5.3×10²¹ cm⁻³.", "undoped_gap_eV": 1.464, "gap_change_eV": -0.128, "conduction_edge": {"shift_eV": -0.083, "weight_kept_percent": 94, "on_the_dopant_percent": 2.3}, "valence_edge": {"shift_eV": 0.046, "weight_kept_percent": 67, "on_the_dopant_percent": 0.1, "split_between": [{"shift_eV": -0.62, "weight_percent": 9}, {"shift_eV": 0.046, "weight_percent": 66}]}, "free_electrons": {"with_the_dopant": {"fermi_level_above_the_conduction_edge_eV": 2.245, "fermi_level_above_the_valence_edge_eV": 3.581, "absorption_edge's_rise_eV": 2.46, "optical_mass_in_electron_masses": 0.739, "unscreened_plasma_energy_eV": 3.14}, "undoped_in_a_uniform_background": {"gap_change_eV": -0.065, "fermi_level_above_the_conduction_edge_eV": 2.4, "absorption_edge's_rise_eV": 2.679, "optical_mass_in_electron_masses": 0.695, "unscreened_plasma_energy_eV": 3.24}, "undoped_with_rigid_bands": {"fermi_level_above_the_conduction_edge_eV": 2.376, "absorption_edge's_rise_eV": 2.719, "optical_mass_in_electron_masses": 0.696, "optical_mass_by_axis": {"across c": 0.711, "along c": 0.668}, "unscreened_plasma_energy_eV": 3.24, "states_at_the_fermi_level_per_eV_cm3": 5e+21}}, "band_at_the_fermi_surface": {"slope_over_the_undoped_band's": 0.94, "with_only_the_seven_nearest_put_down_to_the_array": 0.94, "with_the_array's_own_slowing": 0.91, "weight_kept_percent": 85, "on_the_dopant_percent": 6.2, "mostly_in_its_shell": "d", "on_the_replaced_atom_when_undoped_percent": 2.6}, "scattering_potential_for_electrons_eV_ang3": 19.0, "dopant's_own_levels": [{"shell": "d", "lies": "in the conduction band", "mean_eV": 4.05, "range_eV": [3.9, 4.09], "filled_percent": 0, "on_the_dopant_percent": 66}, {"shell": "d", "lies": "in the conduction band", "mean_eV": 4.7, "range_eV": [4.1, 7.2], "filled_percent": 0, "on_the_dopant_percent": 57}], "energies_looked_at_eV": [-1.2, 4.8]}, "agreement": "The methods agree on the number of free carriers. At the undoped lattice the gap narrows in HSE06, r²SCAN, TASK and LAK. Against the rigid bands', the optical mass changes by no more than 8% in HSE06, r²SCAN, TASK and LAK."}, "run_times": ["PBEsol relaxation of a doped cell in VASP, 6 runs (72 atoms): 418 to 1,419 s each on 16 vCPUs (AMD EPYC).", "r²SCAN relaxation of a doped cell in VASP, 8 runs (32 to 72 atoms): 889 to 10,599 s each on 32 vCPUs (AMD EPYC, Intel Xeon).", "PBEsol relaxation of a doped cell in VASP, 6 runs (32 atoms): 117 to 476 s each on 8 vCPUs (AMD EPYC, Intel Xeon).", "r²SCAN relaxation of a doped cell in VASP, 4 runs (32 atoms): 672 to 3,035 s each on 16 vCPUs (AMD EPYC, Intel Xeon).", "r²SCAN bands of the doped cell in VASP (32 atoms): 635 s on 16 vCPUs (AMD EPYC).", "r²SCAN stress of the doped cell in VASP (32 atoms): 725 s on 16 vCPUs (AMD EPYC).", "r²SCAN stress of the undoped cell in VASP (32 atoms): 1,227 s on 16 vCPUs (AMD EPYC).", "r²SCAN bands of the undoped cell in VASP (32 atoms): 499 s on 16 vCPUs (AMD EPYC).", "r²SCAN bands of the undoped cell with carriers in a uniform background in VASP (32 atoms): 356 s on 16 vCPUs (AMD EPYC).", "TASK bands of the doped cell in VASP (32 atoms): 961 s on 16 vCPUs (AMD EPYC).", "TASK bands of the undoped cell in VASP (32 atoms): 762 s on 16 vCPUs (AMD EPYC).", "TASK bands of the undoped cell with carriers in a uniform background in VASP (32 atoms): 523 s on 16 vCPUs (AMD EPYC).", "LAK bands of the doped cell in VASP (32 atoms): 498 s on 16 vCPUs (AMD EPYC).", "LAK bands of the undoped cell in VASP (32 atoms): 475 s on 16 vCPUs (AMD EPYC).", "LAK bands of the undoped cell with carriers in a uniform background in VASP (32 atoms): 562 s on 16 vCPUs (AMD EPYC).", "HSE06 bands of the doped cell in VASP (32 atoms): 5,291 s on 32 vCPUs (Intel Xeon).", "HSE06 bands of the undoped cell in VASP (32 atoms): 2,318 s on 32 vCPUs (Intel Xeon).", "HSE06 bands of the undoped cell with carriers in a uniform background in VASP (32 atoms): 2,383 s on 32 vCPUs (AMD EPYC)."]}